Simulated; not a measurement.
{"formula": "MgCO3", "space_group": "P321", "property": "electric field gradients and quadrupole couplings", "method": {"name": "r²SCAN", "program": "dft", "known_error": "In our tests on 74 crystals, 83 quadrupole couplings of various elements lay typically 10% from the measured ones, and within 25% four times in five, though small ones can be far off."}, "notes": ["The gradients are for atoms at rest. Vzz is the tensor's principal value of largest size. A coupling is the size of eQVzz/h, for the isotope's tabulated quadrupole moment Q (Stone, IAEA, INDC(NDS)-0833, 2021). A site's number counts its element's sites in the structure's order.", "The remaining notes are on the crystal's structure and ground state.", "The gap in r²SCAN is typically 20 to 30% too narrow, by our tests."], "caution": "Some of these results are doubtful; see the notes after them.", "structure": {"cell": {"a": 4.62, "c": 7.644}, "sites": [["Mg", "1a", 0, 0, 0], ["Mg", "2d", "1/3", "2/3", 0.3366], ["C", "1b", 0, 0, 0.5], ["C", "2d", "1/3", "2/3", 0.8262], ["O", "3f", 0.7221, 0, 0.5], ["O", "6g", 0.0566, 0.3875, 0.8266]], "relaxed_in": "r²SCAN", "starting_structure": "a guess, made by putting other elements into another crystal's structure, and relaxing or resizing it with learned potentials"}, "values": {"sites": {"Mg1": {"Vzz_1e21_V_per_m2": -1.07, "asymmetry": 0.0, "Vzz_axis": "along c", "isotope": "25Mg", "quadrupole_coupling_size_MHz": 5.17, "highest_NQR_line_MHz": 1.55}, "Mg2": {"Vzz_1e21_V_per_m2": -0.52, "asymmetry": 0.0, "Vzz_axis": "along c", "isotope": "25Mg", "quadrupole_coupling_size_MHz": 2.5, "highest_NQR_line_MHz": 0.751}, "C1": {"Vzz_1e21_V_per_m2": 3.19, "asymmetry": 0.0}, "C2": {"Vzz_1e21_V_per_m2": 3.12, "asymmetry": 0.0}, "O1": {"Vzz_1e21_V_per_m2": 12.5, "asymmetry": 0.93, "isotope": "17O", "quadrupole_coupling_size_MHz": 7.73, "highest_NQR_line_MHz": 2.07}, "O2": {"Vzz_1e21_V_per_m2": 12.4, "asymmetry": 0.91, "isotope": "17O", "quadrupole_coupling_size_MHz": 7.67, "highest_NQR_line_MHz": 2.06}}}, "ground_state": {"method": "r²SCAN", "program": "dft", "energy_above_hull_meV_per_atom": 28, "magnetic_order": "none"}, "notes_on_the_results": {"notes": ["Where the asymmetry is near 1, Vzz's sign and axis say little.", "The remaining notes are on the crystal's structure and ground state.", "The crystal lies 28 meV per atom above another structure of this formula, a measured one (COD 9000971) in space group R-3c."]}, "run_times": {"this_property": ["r²SCAN single point with electric field gradients (15 atoms, 320 k-points): 9 s on 4 vCPUs (AMD EPYC)."]}}